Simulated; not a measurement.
{"formula": "Nb3Ru4Sn", "space_group": "Pmma", "property": "electric field gradients and quadrupole couplings", "method": {"name": "r²SCAN", "program": "dft", "known_error": "In our tests on 74 crystals, none a known magnet or with a U, 83 quadrupole couplings lay typically 10% from the measured ones, but small ones can be far off, and in four salts with nearly degenerate d orbitals Fe's Mössbauer splittings were mostly 1.6 to 3 times too large."}, "notes": ["The gradients are for atoms at rest. Vzz is the tensor's principal value of largest size. A coupling is the size of eQVzz/h, for the isotope's tabulated quadrupole moment Q (Stone, IAEA, INDC(NDS)-0833, 2021). A site's number counts its element's sites in the structure's order.", "Spin–orbit coupling is left out, which can move the gradients at and beside Sn. In our tests it moved some heavy elements' by next to nothing, and Bi's in Bi₂Se₃ by over half.", "The gradients are those of the magnetic state, whose order, uneven filling of the orbitals or slight distortion can give a site a gradient or an asymmetry that the structure's symmetry forbids. Where it makes a site's atoms differ, the largest is given. An NQR line leaves out the hyperfine field of that order, which would split it."], "caution": "Some of these results are doubtful; see the notes after them.", "structure": {"cell": {"a": 9.035, "b": 6.149, "c": 4.586}, "sites": [["Nb", "2a", 0, 0, 0], ["Nb", "2e", 0.25, 0, 0.4571], ["Nb", "2f", 0.25, 0.5, 0.4577], ["Ru", "4h", 0, 0.2447, 0.5], ["Ru", "4k", 0.25, 0.2496, 0.9393], ["Sn", "2b", 0, 0.5, 0]], "relaxed_in": "r²SCAN", "starting_structure": "a calculated one from the Alexandria database"}, "values": {"sites": {"Nb1": {"Vzz_1e21_V_per_m2": 6.58, "asymmetry": 0.7, "Vzz_axis": "along b", "isotope": "93Nb", "quadrupole_coupling_size_MHz": 50.9, "highest_NQR_line_MHz": 8.15}, "Nb2": {"Vzz_1e21_V_per_m2": -0.12, "asymmetry": 0.17, "Vzz_axis": "along a", "isotope": "93Nb", "quadrupole_coupling_size_MHz": 0.963, "highest_NQR_line_MHz": 0.16}, "Nb3": {"Vzz_1e21_V_per_m2": -5.53, "asymmetry": 0.1, "Vzz_axis": "along b", "isotope": "93Nb", "quadrupole_coupling_size_MHz": 42.8, "highest_NQR_line_MHz": 7.12}, "Ru1": {"Vzz_1e21_V_per_m2": 3.2, "asymmetry": 0.01, "isotope": "101Ru", "quadrupole_coupling_size_MHz": 35.6, "highest_NQR_line_MHz": 10.7}, "Ru2": {"Vzz_1e21_V_per_m2": 1.75, "asymmetry": 0.31, "isotope": "101Ru", "quadrupole_coupling_size_MHz": 19.4, "highest_NQR_line_MHz": 5.73}, "Sn": {"Vzz_1e21_V_per_m2": -2.79, "asymmetry": 0.85}}}, "ground_state": {"method": "r²SCAN", "program": "dft", "energy_above_hull_meV_per_atom": 81, "magnetic_order": "ferromagnetic", "kind_of_order_is_decided_in_this_method": false}, "notes_on_the_results": {"notes": ["At Nb2, a coarser mesh of k-points changes the gradient by 32%.", "By Löwdin's projections, Nb1's d orbitals hold 4.14 electrons, and dxy + dx²−y² − (dxz + dyz)/2 − dz² is +0.17, with z along the axis of Vzz; Nb2's d orbitals hold 4.07 electrons, and dxy + dx²−y² − (dxz + dyz)/2 − dz² is 0.00, with z along the axis of Vzz; Nb3's d orbitals hold 4.12 electrons, and dxy + dx²−y² − (dxz + dyz)/2 − dz² is −0.19, with z along the axis of Vzz. These counts move charge from anions to cations, so they compare only between sites with like neighbours, and to about 0.03 electron. A positive imbalance makes Vzz more positive, but uneven p orbitals, which aren't counted, often outweigh it.", "At Ru1, Ru2 and Sn, a coarser mesh of k-points may change the gradient by up to a quarter, or by 0.04 × 10²¹ V/m² where it is small.", "Where the asymmetry is near 1, Vzz's sign and axis say little.", "The remaining notes are on the crystal's structure and ground state.", "Started from a learned potential's guess instead, DFT relaxes the crystal into another form, with space group P4/mmm and 15.88 Å³ per atom, which is 18 meV per atom lower, and which the energy above the hull doesn't count.", "The magnetic order is undecided, since the lowest states are too close to rank with confidence. DFT often gives a metal weak moments that the real one lacks, so this one's may not be real."]}, "run_times": {"this_property": ["r²SCAN single point with electric field gradients, 2 runs (16 atoms, spin-polarised): 79 s (336 k-points) and 2.0 min (700 k-points) on 16 vCPUs (Intel Xeon).", "r²SCAN single point (16 atoms, 336 k-points, spin-polarised): 1.9 min on 16 vCPUs (Intel Xeon).", "Together these used 83 vCPU-minutes."]}}